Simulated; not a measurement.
{"formula": "CaB4O7", "space_group": "Pmn2_1", "property": "point defect", "of": {"defect": "interstitial H"}, "method": {"name": "HSE06 supercell at one k-point, with the atoms held where r²SCAN left them after a search in PBEsol, and corrected for its size", "program": "VASP 6.6.1, with our DFT code for the band gap and the permittivities, and pydefect 0.10.1 for the correction", "known_error": "Hydrogen's levels were 0.09 eV from measured ones on average in eight semiconductors, though in wide gaps it came out deep where a shallow state is also seen."}, "notes": ["Charges from +1 to −1 were calculated, in a supercell of 120 atoms whose images lie 9.5 Å apart. There, at one mean-value k-point, away from Γ, VASP relaxed eleven defect structures with PBEsol, and then, with r²SCAN, the best at each charge that the defect held. A relaxation stops, often at its first step in the second functional, once it is predicted to gain under 4 meV more in the first or 8 meV in the second, and that gain is counted. One that runs out of steps may have up to 50 meV left. The size correction (after Kumagai and Oba) uses a static permittivity of 9.9 to 13.5 by axis.", "Only its likeliest places were calculated, so a lower one may have been missed. Only the nearest neighbours are listed, so longer bonds may be left out.", "The remaining notes are on the crystal's structure and ground state.", "A real form can lie above another if it is made at high pressure or temperature. DFT can also misrank two forms, as r²SCAN puts rutile above anatase, and hcp Co above bcc.", "The gap in r²SCAN is typically 20 to 30% too narrow, by our tests."], "caution": "Some of these results are doubtful; see the notes after them.", "values": {"host_band_gap_eV": 8.59, "stable_charges": [1, -1], "transition_levels": [{"charges": "+1/-1", "above_valence_band_eV": 4.88, "below_conduction_band_eV": 3.71}]}, "structure": {"cell": {"a": 10.583, "b": 4.367, "c": 4.192}, "sites": [["Ca", "2a", 0, 0.1955, 0], ["B", "4b", 0.1206, 0.6731, 0.4933], ["B", "4b", 0.2493, 0.8218, 0.0164], ["O", "2a", 0, 0.7831, 0.6033], ["O", "4b", 0.1336, 0.7229, 0.1529], ["O", "4b", 0.1378, 0.3522, 0.5704], ["O", "4b", 0.2251, 0.8629, 0.6571]], "relaxed_in": "r²SCAN", "starting_structure": "a calculated one from the Materials Project"}, "ground_state": {"method": "r²SCAN", "program": "our DFT code", "energy_above_hull_meV_per_atom": 6, "magnetic_order": "none"}, "notes_on_the_results": {"notes": ["VASP then ran HSE06 on three of the defect's structures and on the perfect cell, with the atoms held. Those are the states that were stable in r²SCAN or might become so, and the hybrid hasn't tested any other charge. The valence-band top is the perfect cell's highest level, moved by r²SCAN's step from its k-point to the true top, and the gap of 8.6 eV is HSE06's by our DFT code.", "As the Fermi level rises through the gap, the defect's charge goes from +1 to −1. (+1/−1) lies 4.88 eV above the valence-band top and 3.71 eV below the conduction-band bottom. It takes more than one electron at once (negative U), and there the charge 0 lies 1.51 eV higher.", "Counting from the valence-band top, the study from r²SCAN's energies, in the same gap, has (+1/−1) at 4.87 eV.", "At a charge of +1, it has 1 O at 0.99 Å. At a charge of −1, it has 1 B at 1.19 Å and 1 Ca at 1.89 Å, and one B atom has moved 0.7 Å towards it.", "HSE06 often makes so wide a gap too narrow, by a few tenths of an eV or, in the widest, by over 2 eV, so levels may lie further from one edge or both than is given, and one just inside the true gap may be missed.", "The remaining notes are on the crystal's structure and ground state.", "The crystal lies 6 meV per atom above another structure of this formula, one from the Materials Project in space group P2_1/c."]}, "run_times": {"this_property": ["Our DFT code, r²SCAN single point (24 atoms, 60 k-points): 12 s on 4 vCPUs (AMD EPYC).", "Our DFT code, HSE06 single point with band energies (24 atoms, 36 k-points, bands at 2 k-points): 41 s on 16 vCPUs (AMD EPYC).", "Our DFT code, r²SCAN single point with band energies (24 atoms, 147 k-points, bands at 4 k-points): 20 s on 4 vCPUs (AMD EPYC).", "Our DFT code, r²SCAN DFPT Γ-point phonons, permittivity and Born charges with their ground state (24 atoms, 60 k-points, further k-points of its own for the field's response): 46 s on 16 vCPUs (AMD EPYC).", "pydefect, finite-size charge corrections, 13 runs: 2 to 3 s each on 4 vCPUs (AMD EPYC), summing to 33 s.", "Its runs, timed or not, include those on the perfect crystal, and the semilocal search for the defect's structures."]}}